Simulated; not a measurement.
{"formula": "CaAl2O4", "space_group": "P6_3", "property": "surface energy and band edges", "of": {"face": "(1 0 -1 0)", "termination": "2 O, with O at 0.25 Å beneath it as cut"}, "method": {"name": "r²SCAN on a slab", "program": "dft"}, "notes": ["The slab is bare and stoichiometric. A learned potential (PET-OMat) chose its cut and starting positions, from which r²SCAN relaxed it, with its middle held.", "The remaining notes are on the crystal's structure and ground state.", "A real form can lie above another if it is made at high pressure or temperature. DFT can also misrank two forms, as r²SCAN puts rutile above anatase, and hcp Co above bcc.", "The gap in r²SCAN is typically 20 to 30% too narrow, by our tests."], "caution": "Some of these results are doubtful; see the notes after them.", "values": {"surface_energy_J_per_m2": null, "ionisation_energy_eV": null, "electron_affinity_eV": null}, "structure": {"cell": {"a": 8.745, "c": 8.094}, "sites": [["Ca", "2a", 0, 0, 0], ["Ca", "2b", "1/3", "2/3", 0.0031], ["Ca", "2b", "1/3", "2/3", 0.5708], ["Al", "6c", 0.0207, 0.3392, 0.705], ["Al", "6c", 0.0278, 0.3419, 0.3118], ["O", "6c", 0.0984, 0.553, 0.787], ["O", "6c", 0.111, 0.2244, 0.8033], ["O", "6c", 0.1216, 0.3837, 0.5092], ["O", "6c", 0.2081, 0.7909, 0.1768]], "relaxed_in": "r²SCAN", "starting_structure": "a calculated one from the Materials Project", "slab": {"atoms": 126, "thickness_A": 22.7, "surface_cell": {"a": 8.09, "b": 8.74, "gamma": 90.0}}}, "ground_state": {"method": "r²SCAN", "program": "dft", "energy_above_hull_meV_per_atom": 20, "magnetic_order": "none"}, "notes_on_the_results": {"notes": ["More than 3.5 Å below the face, neighbouring atoms move 0.5 Å against each other as the slab relaxes, so it may no longer be a piece of this crystal. So its figures are unreliable, and none is given as a value.", "The cut breaks 5.7 Al–O (1.77 Å) and 5.7 Ca–O (2.28 to 2.35 Å) bonds per nm², for the two new faces together.", "The remaining notes are on the crystal's structure and ground state.", "The crystal lies 20 meV per atom above another structure of this formula, one from the Materials Project in space group P2_1/m."], "on_the_method": {"known_error": "None applies, since it gives no value."}}, "run_times": {"this_property": ["The learned potential PET-OMat, first guess at the structure, which DFT may not use (42 atoms): 9 s on 4 vCPUs (Intel Xeon).", "The learned potential PET-OMat, screening and relaxations of candidate slabs, 5 runs: from 2.5 min (at most 128 atoms, 1 face) to 14 min (at most 200 atoms, 5 faces) on 16 vCPUs, summing to 39 min.", "r²SCAN single point, 21 runs: from 28 s (126 atoms, 2 k-points, cell with vacuum) to 11 min (126 atoms, 35 k-points, cell with vacuum) on 16 vCPUs (AMD EPYC), summing to 58 min.", "r²SCAN single point, 4 runs (42 atoms): from 26 s (3×3×3 k-mesh) to 63 s (30 k-points) on 4 vCPUs (AMD EPYC), summing to 2.9 min.", "r²SCAN relaxation in a fixed cell, 6 runs (4 k-points, cell with vacuum): from 29 s (84 atoms, 5 steps) to 4.4 min (210 atoms, 9 steps) on 16 vCPUs (AMD EPYC), summing to 10 min.", "r²SCAN single point with band energies, 3 runs (cell with vacuum): from 2.5 min (126 atoms, 9 k-points, bands at 16 k-points) to 9.7 min (210 atoms, 6 k-points, bands at 17 k-points) on 16 vCPUs (AMD EPYC), summing to 18 min.", "r²SCAN single point with band energies (42 atoms, 3×3×3 k-mesh, bands at 1 k-point): 32 s on 4 vCPUs (AMD EPYC).", "HSE06 single point (42 atoms, 3×3×3 k-mesh): 38 s on 16 vCPUs (AMD EPYC).", "HSE06 single point (126 atoms, 2 k-points, cell with vacuum): 2.0 h on 16 vCPUs (AMD EPYC).", "Together these used 66 vCPU-hours.", "These runs were for 7 cuts of its faces together."]}}